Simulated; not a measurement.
{"formula": "Rb2PdC2", "space_group": "P-3m1", "property": "orbital make-up of the electronic states", "method": {"name": "r²SCAN, with Löwdin's projections of the states", "program": "our DFT code", "known_error": "In our tests on 61 crystals, our DFT code and VASP agreed within 0.05 eV on a centre and 1 point on a share nine times in ten, but another choice of orbitals often changes a share by 10 to 60% of itself, and typically moves a centre by 0.1 eV, or by 0.3 for an early metal's d and 0.7 for a metal's p."}, "notes": ["Our DFT code projects the states on free atoms' orbitals, made orthogonal by Löwdin's method, and our own script averages over energy, so counts and shares are approximate.", "A shell's centre is the mean energy of the middle 80% of its filled states, over all its element's atoms, and its marks are the means around their 10% and 90% points. Its count includes its share of the bonds, so a formally empty shell has one too.", "Energies are from the valence-band top, and states are counted down to −12 eV, or −17 for Rb 4p and C 2p. A shell may have gaps between its marks, so its centre is a mean and needn't be a level. Weight in a distant band can pull a mark far out, and the centre too.", "The shares of the highest filled and the lowest empty state are means over any states that are degenerate with them. Those within 0.3 eV can differ, since a flatter band nearby can outweigh that state.", "These states are calculated without spin–orbit coupling, which would split Rb 4p.", "The remaining notes are on the crystal's structure and ground state.", "In an intermetallic compound, boride, carbide or silicide of a transition metal, the gap in r²SCAN can be too wide as well as too narrow."], "caution": "Some of these results are doubtful; see the notes after them.", "structure": {"cell": {"a": 5.386, "c": 5.267}, "sites": [["Rb", "2d", "1/3", "2/3", 0.2834], ["Pd", "1a", 0, 0, 0], ["C", "2c", 0, 0, 0.3801]], "relaxed_in": "r²SCAN", "starting_structure": "a measured one from the Crystallography Open Database"}, "values": {"filled_shells": {"Rb 4p": {"electrons_per_atom": 6.0, "centre_eV": -11.51, "lower_mark_eV": -11.7, "upper_mark_eV": -11.3}, "Pd 4d": {"electrons_per_atom": 9.3, "centre_eV": -1.46, "lower_mark_eV": -3.9, "upper_mark_eV": -0.5}, "C 2p": {"electrons_per_atom": 3.3, "centre_eV": -3.16, "lower_mark_eV": -8.9, "upper_mark_eV": -0.7}}, "shares_within_0.3_eV_of_the_valence_band_top_percent": {"Pd 4d": 60, "C 2p": 37, "the rest": 3}, "shares_within_0.3_eV_of_the_conduction_band_bottom_percent": {"C 2p": 33, "Pd 4d": 2, "the rest": 65}, "shares_of_the_highest_filled_state_percent": {"Pd 4d": 62, "C 2p": 35, "the rest": 3}, "shares_of_the_lowest_empty_state_percent": {"C 2p": 32, "the rest": 68}}, "ground_state": {"method": "r²SCAN", "program": "our DFT code", "energy_above_hull_meV_per_atom": 0, "magnetic_order": "none"}, "notes_on_the_results": {"notes": ["The highest energy at which Rb 4p holds most of the states is −11.26 eV, and the next band begins 3.95 eV above that.", "The rest of the states lies in shells that aren't named, such as most elements' outer s, or in no orbital, as between the atoms. At the conduction-band bottom it is so large that the named shells are a poor description. Most metals' empty p shells aren't projected on, so their neighbours' counts and shares take in part of that weight."]}, "run_times": {"this_property": ["Our DFT code, r²SCAN single point with density of states (5 atoms, 180 k-points, 1,584-point k-mesh for the density of states): 16 s on 4 vCPUs (AMD EPYC)."]}}